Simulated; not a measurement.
{"formula": "BaSrSb4", "space_group": "Pm", "property": "electric field gradients and quadrupole couplings", "method": {"name": "r²SCAN+rVV10", "program": "dft", "known_error": "In our tests on 74 crystals, 83 quadrupole couplings of various elements lay typically 10% from the measured ones, and within 25% four times in five, though small ones can be far off."}, "notes": ["The gradients are for atoms at rest. Vzz is the tensor's principal value of largest size. A coupling is the size of eQVzz/h, for the isotope's tabulated quadrupole moment Q (Stone, IAEA, INDC(NDS)-0833, 2021). A site's number counts its element's sites in the structure's order.", "Spin–orbit coupling is left out, which can move the gradients at and beside Sb. In our tests it moved some heavy elements' by next to nothing, and Bi's in Bi₂Se₃ by over half."], "caution": "Some of these results are doubtful; see the notes after them.", "structure": {"cell": {"a": 5.012, "b": 4.352, "c": 9.418, "beta": 101.32}, "sites": [["Ba", "1a", 0, 0, 0], ["Sr", "1b", 0.183, 0.5, 0.4295], ["Sb", "1a", 0.4063, 0, 0.726], ["Sb", "1a", 0.6508, 0, 0.3387], ["Sb", "1b", 0.5478, 0.5, 0.1279], ["Sb", "1b", 0.7682, 0.5, 0.6864]], "relaxed_in": "r²SCAN+rVV10", "starting_structure": "a calculated one from the Open Quantum Materials Database"}, "values": {"sites": {"Ba": {"Vzz_1e21_V_per_m2": 2.82, "asymmetry": 0.38, "isotope": "137Ba", "quadrupole_coupling_size_MHz": 16.1, "highest_NQR_line_MHz": 8.24}, "Sr": {"Vzz_1e21_V_per_m2": 1.83, "asymmetry": 0.13, "isotope": "87Sr", "quadrupole_coupling_size_MHz": 13.5, "highest_NQR_line_MHz": 2.25}, "Sb1": {"Vzz_1e21_V_per_m2": -43.5, "asymmetry": 0.33, "Vzz_axis": "at 90° to its shortest bond (to Sb)", "isotope": "121Sb", "quadrupole_coupling_size_MHz": 571, "highest_NQR_line_MHz": 168}, "Sb2": {"Vzz_1e21_V_per_m2": -49.7, "asymmetry": 0.02, "Vzz_axis": "along a", "isotope": "121Sb", "quadrupole_coupling_size_MHz": 652, "highest_NQR_line_MHz": 196}, "Sb3": {"Vzz_1e21_V_per_m2": -42.3, "asymmetry": 0.16, "Vzz_axis": "at 89° to its shortest bond (to Sb)", "isotope": "121Sb", "quadrupole_coupling_size_MHz": 555, "highest_NQR_line_MHz": 166}, "Sb4": {"Vzz_1e21_V_per_m2": -37.8, "asymmetry": 0.38, "Vzz_axis": "at 90° to its shortest bond (to Sb)", "isotope": "121Sb", "quadrupole_coupling_size_MHz": 497, "highest_NQR_line_MHz": 145}}}, "ground_state": {"method": "r²SCAN+rVV10", "program": "dft", "energy_above_hull_meV_per_atom": 3, "magnetic_order": "none"}, "notes_on_the_results": {"notes": ["By Löwdin's projections, Sb1's p orbital along the axis of Vzz holds 1.44 electrons, and the two across it 0.98 each on average; Sb2's p orbital along the axis of Vzz holds 1.48 electrons, and the two across it 0.96 each on average; Sb3's p orbital along the axis of Vzz holds 1.45 electrons, and the two across it 1.02 each on average. These counts move charge from anions to cations, so they compare only between sites with like neighbours, and to about 0.03 electron. In our tests such counts followed large changes of a gradient, but not always those of about 10%.", "At Ba and Sr, a coarser mesh of k-points may change the gradient by up to a quarter, or by 0.04 × 10²¹ V/m² where it is small.", "The remaining notes are on the crystal's structure and ground state.", "The ground state's bands, in r²SCAN+rVV10, touch or overlap only slightly, and that functional can close a real gap."]}, "run_times": {"this_property": ["r²SCAN+rVV10 single point with electric field gradients, 2 runs (6 atoms): 25 s (1,008 k-points) and 44 s (1,920 k-points) on 16 vCPUs (AMD EPYC).", "r²SCAN+rVV10 single point (6 atoms, 448 k-points): 16 s on 16 vCPUs (AMD EPYC).", "Together these used 23 vCPU-minutes."]}}